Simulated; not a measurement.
{"formula": "Ca0.75Y0.25Mn2Ge2", "space_group": "I4/mmm", "property": "random alloy", "of": {"alloy": "Ca1-xYxMn2Ge2", "x": 0.25}, "method": {"name": "r²SCAN on a special quasirandom cell of 80 atoms, at 0 K and without the entropy of mixing", "program": "The DFT code, and icet 4.0 for the arrangement", "known_error": "We have no test on such alloys, and in our tests on eight alloys of two metals, the mixing energy missed the measured or fitted one by 17 meV per atom on average, and by 48 in Cu–Au."}, "notes": ["In our tests two codes' mixing energies differed by up to 1.3 meV per atom, which here would be 0.03 eV in the interaction parameter.", "In our tests on metals, r²SCAN made strong magnets' moments 14% too large on average, and gave moments to many that have no magnetic order, which can also shift a mixing energy.", "The cell holds only 4 Y atoms, so it is a rough stand-in for a random alloy.", "The distances are means over each shared site's 16 nearest atoms."], "structure": {"cell": {"a": 4.158, "c": 10.776}, "sites": [[{"Ca": 0.75, "Y": 0.25}, "2a", 0, 0, 0], ["Mn", "4d", 0, 0.5, 0.25], ["Ge", "4e", 0, 0, 0.3829]], "relaxed_in": "r²SCAN", "starting_structure": "one between the relaxed CaMn2Ge2 and YMn2Ge2, both begun in the structure of CaMn2Ge2, which is a measured one from the Crystallography Open Database"}, "values": {"mixing_energy_meV_per_atom": 3.0, "interaction_parameter_eV_per_shared_site": 0.08, "formation_energy_eV_per_atom": -0.531, "net_spin_moment_μB_per_atom": 0.0, "mean_sizes_of_spin_moments_in_atomic_spheres_μB": {"Mn": 3.62}, "density_g_per_cm3": 5.48, "volume_Å3_per_atom": 18.63, "volume_above_vegards_law_percent": -0.4, "mean_nearest_neighbour_distances_Å": {"Ca–Mn": 3.41, "Ca–Ge": 3.2, "Y–Mn": 3.39, "Y–Ge": 3.18}}, "ground_state": {"method": "r²SCAN", "program": "dft", "energy_above_hull_meV_per_atom": 3}, "notes_on_the_results": {"notes": ["The mixing energy takes the end members on the cell's own k-points, and would be 3.0 meV per atom with them on their usual meshes. In our tests on small cells of metals, the k-points left errors of up to 4 meV per atom in the mixing energy.", "The cell's spins were started in the antiferromagnetic order that was found for CaMn2Ge2. No other start was tried, so a lower state may exist, and a real alloy's spins may be disordered. The mixing energy is taken from each end member's own lowest state, which for YMn2Ge2 is antiferromagnetic.", "The structure is the supercell's average, in CaMn2Ge2's symmetry, and the atoms lie up to 0.03 Å from its sites. A learned potential took the relaxation's first steps, and DFT finished it.", "The formation energy is relative to fcc Ca, hcp Y (ferromagnetic in r²SCAN, unlike the real metal; the moments lower that metal by about 40 meV per Y atom), antiferromagnetic δ-Mn (lower in r²SCAN than its usual form) and diamond Ge."]}, "run_times": {"this_property": ["r²SCAN single point, 11 runs (spin-polarised): from 6 s (5 atoms, 512 k-points, light settings) to 24 s (10 atoms, 288 k-points, light settings) on 4 vCPUs, summing to 1.9 min.", "r²SCAN single point (10 atoms, 288 k-points, spin-polarised, light settings): 31 s on 16 vCPUs (Intel Xeon).", "r²SCAN relaxation, 3 runs (spin-polarised): from 20 s (5 atoms, 512 k-points, 9 steps) to 23 s (5 atoms, 400 k-points, 5 steps) on 4 vCPUs (Intel Xeon 6975P-C), summing to 65 s.", "r²SCAN single point with band energies (5 atoms, 864 k-points, bands at 187 k-points, spin-polarised): 11 s on 16 vCPUs (AMD EPYC).", "r²SCAN single point with band energies, 3 runs (5 atoms, 864 k-points, spin-polarised): from 18 s (bands at 22 k-points) to 2.5 min (bands at 716 k-points) on 4 vCPUs, summing to 3.2 min.", "The learned potential PET-OMat, first guess at the structure, which DFT may not use (5 atoms): 11 s on 4 vCPUs (AMD EPYC).", "r²SCAN single point, 12 runs (spin-polarised): from 8 s (5 atoms, 576 k-points, light settings) to 47 s (10 atoms, 256 k-points, light settings) on 4 vCPUs, summing to 3.7 min.", "r²SCAN single point, 8 runs (spin-polarised): from 10 s (10 atoms, 288 k-points, light settings) to 10 min (80 atoms, 72 k-points) on 16 vCPUs, summing to 12 min.", "r²SCAN relaxation, 3 runs (5 atoms, spin-polarised): from 9 s (147 k-points, 6 steps) to 21 s (512 k-points, 8 steps) on 4 vCPUs, summing to 48 s.", "r²SCAN relaxation, 5 runs (spin-polarised): from 9 s (10 atoms, 196 k-points, 5 steps) to 8.9 min (80 atoms, 36 k-points, 5 steps) on 16 vCPUs (AMD EPYC), summing to 10 min.", "r²SCAN single point with band energies (20 atoms, 288 k-points, bands at 77 k-points, spin-polarised): 54 s on 16 vCPUs (Intel Xeon).", "The learned potential PET-OMat, relaxations of the shaken end members, with the choice of their supercell (80 atoms): 23 s on 4 vCPUs (AMD EPYC).", "icet and the learned potential PET-OMat, search for a special quasirandom structure, and its relaxation to start DFT from (80 atoms): 26 s on 4 vCPUs (AMD EPYC).", "Together these used 7.2 vCPU-hours.", "Its runs, timed or not, include those on its pure end members."]}}